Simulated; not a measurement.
{"case": "F as an interstitial at the interface of Ge on Si(001)", "method": "The results below are calculated by density functional theory, and not measured. Each follows the name of its functional. The learned potential PET-MAD relaxed 145 starting structures. From its lowest, the roomiest holes, forms found in other regions and displacements of the best, r²SCAN in our DFT code (PAW, 500 eV, Gaussian smearing of 0.1 eV) relaxed 42 to 0.02 eV/Å on a shifted 3×3 k-mesh, and gave the listed sites' values on 7×7. The cell keeps the clean superlattice's size. HSE06, also in our DFT code, ran on the whole cell at r²SCAN's structures. Its value is its difference from r²SCAN on 3×3, added to r²SCAN's. Taking that on 2×2 instead moves the energies and shifts that are given by up to 0.01 eV. For 1 of HSE06's sites our DFT code warned that a state with a gap or unpaired electrons might lie lower, which wasn't pursued. Band edges are the bulk crystal's in the same functional, placed in the cell by the potential at its atoms. For the lower density, only each region's lowest site, and any undistorted rival of a distorted one, were relaxed again by r²SCAN in a wider cell, with spin where they had it and values on 4×4. The meshes leave a change of under about 0.03 eV between the densities unresolved. A site has spin only where a moment is given. Nothing has spin–orbit coupling.", "check_against_measurements": "Eight partition energies, of B, P and As between Si or Ge and SiGe and of Be and Zn at junctions on GaAs and InP, were compared with values worked out from measured concentrations, after scaling to the measured alloy where that differed. r²SCAN had the preferred side right in all eight and missed them by 0.05 eV (root mean square), and HSE06 by 0.07 eV, against 0.12 eV for guessing no preference. Arsenic was tested only against Ge, and the values on Si are means over two ordered alloys, of which that with 25% Ge gave P no preference. No measurement tested the segregation energies to the interface itself, the shifts, the offsets, any interstitial, any other dopant or host, or any other sort of junction.", "numerical_checks": "In 13 cases at such junctions, r²SCAN single points in VASP came within 0.02 eV of our DFT code's for one segregation energy each and any shift, and a finer k-mesh moved those by up to 0.02 eV. A longer search found no lower site for that energy. In eight more, with Li, Na, Cu, Br, Tl, Pb, Sc and Cd, r²SCAN in VASP came within 0.03 eV.", "limits": "This is one ordered interface at 0 K, with one dopant atom in each cell. It has no steps, dislocations, vacancies, clusters or second phases, which can dominate a real sample, and nothing tests whether so much of the dopant would dissolve.", "interface": "Calculated figures here are r²SCAN's, unless another method is named. The cell is a coherent (001) superlattice of 27 Å of Si and 29 Å of Ge, in the diamond structure, at r²SCAN's lattice constant of Si (a = 5.444 Å). The Ge is compressed by 4.1% in the plane. In r²SCAN the clean cell has a gap of only 0.17 eV on a k-mesh through Γ, so a small shift of the bands can move charge between the layers. The atoms and the period were relaxed in r²SCAN from the ideal lattice's sites. No intermixed or stepped interface was tried, and there are no dislocations.", "definitions": "The segregation energy is that of the cell with F on the lowest site found at the interface, less that with it on the lowest found in one side's interior, both as an interstitial. It is negative where the dopant prefers the interface, which reaches from about 2.7 Å under the boundary to 2.9 Å over it. The boundary is the height at which Si, below, meets Ge. The energies in sites count from that lowest site at the interface. Every cell is neutral and has one dopant, so in an interior too the dopants form a sheet. Its carriers can pass to the other side, 1 to 2 nm away, so that reference isn't a bulk crystal's at a set Fermi level. The shift is the rise that the dopant gives to the bands of Ge against those of Si, from the electrostatic potential at each side's deep atoms, followed along its slope to the boundary. Only one of the cell's two interfaces is doped. An offset is the edge of Ge less that of Si. F was also tried in place of Ge or Si, with DFT only where the potential put that near the lowest. Sites that replace different atoms are compared at the chemical potentials that the crystals Si and Ge set.", "dopant_density_in_1e14_per_cm2": 1.69, "segregation_energy_eV": {"from the interior of Si": {"r2SCAN": -0.17, "HSE06": -0.08}, "from the interior of Ge": {"r2SCAN": -0.04, "HSE06": -0.09}}, "band_offset_shift_eV": {"r2SCAN": null, "HSE06": null}, "lowest_site_at_the_interface": {"relaxed_in": "r2SCAN", "place": "the interface", "sort": "as an interstitial", "height_over_the_boundary_A": -1.9, "neighbours": "1 Si at 1.78 Å"}, "partition_energy_eV": {"inside Ge less inside Si": {"r2SCAN": -0.13, "HSE06": 0.01}}, "band_offsets_eV": {"r2SCAN": {"clean": {"valence": 0.81, "conduction": 0.32}}, "HSE06": {"clean": {"valence": 0.87, "conduction": 0.27}}}, "at_a_lower_density_in_r2SCAN": {"dopant_density_in_1e14_per_cm2": 0.84, "segregation_energy_eV": {"from the interior of Si": -0.3, "from the interior of Ge": -0.04}, "band_offset_shift_eV": null, "neighbours_at_the_interface": "1 Si at 1.83 Å"}, "sites": [{"relaxed_in": "r2SCAN", "place": "the interior of Si", "sort": "as an interstitial", "height_over_the_boundary_A": -15.3, "neighbours": "2 Si at 1.75 to 1.78 Å", "counts_as_the_interface": false, "energy_eV": {"r2SCAN": 0.18}}, {"relaxed_in": "r2SCAN", "place": "the interior of Si", "sort": "as an interstitial", "height_over_the_boundary_A": -13.9, "neighbours": "2 Si at 1.75 to 1.78 Å", "counts_as_the_interface": false, "energy_eV": {"r2SCAN": 0.17, "HSE06": 0.08}}, {"relaxed_in": "r2SCAN", "place": "the interface", "sort": "as an interstitial", "height_over_the_boundary_A": -3.1, "neighbours": "2 Si at 1.75 to 1.78 Å", "counts_as_the_interface": true, "energy_eV": {"r2SCAN": 0.21}, "band_offset_shift_eV": {"r2SCAN": null}}, {"relaxed_in": "r2SCAN", "place": "the interface", "sort": "as an interstitial", "height_over_the_boundary_A": -1.9, "neighbours": "1 Si at 1.78 Å", "counts_as_the_interface": true, "energy_eV": {"r2SCAN": 0.0, "HSE06": 0.0}, "band_offset_shift_eV": {"r2SCAN": null, "HSE06": null}}, {"relaxed_in": "r2SCAN", "place": "the interface", "sort": "as an interstitial", "height_over_the_boundary_A": -1.7, "neighbours": "2 Si at 1.76 to 1.77 Å", "counts_as_the_interface": true, "energy_eV": {"r2SCAN": 0.25}, "band_offset_shift_eV": {"r2SCAN": null}}, {"relaxed_in": "r2SCAN", "place": "the interface", "sort": "as an interstitial", "height_over_the_boundary_A": -1.0, "neighbours": "2 Si at 1.75 to 1.79 Å", "counts_as_the_interface": true, "energy_eV": {"r2SCAN": 0.22}, "band_offset_shift_eV": {"r2SCAN": null}}, {"relaxed_in": "r2SCAN", "place": "the interior of Ge", "sort": "as an interstitial", "height_over_the_boundary_A": 13.8, "neighbours": "8 Ge at 2.41 to 2.75 Å", "counts_as_the_interface": false, "energy_eV": {"r2SCAN": 0.04}}, {"relaxed_in": "r2SCAN", "place": "the interior of Ge", "sort": "as an interstitial", "height_over_the_boundary_A": 15.3, "neighbours": "8 Ge at 2.41 to 2.75 Å", "counts_as_the_interface": false, "energy_eV": {"r2SCAN": 0.04, "HSE06": 0.09}}], "change_in_an_electrons_potential_energy": {"about": "In r²SCAN, with the dopant on that lowest site: the median over the other atoms in slices of 4 Å, against the deep atoms of Si.", "height_over_the_boundary_A": [-26, -22, -18, -14, -10, -6, -2, 2, 7, 10, 14, 18, 22, 25, 28], "eV": [-0.28, -0.2, -0.11, -0.02, 0.08, 0.17, 0.22, -0.07, -0.32, -0.39, -0.43, -0.43, -0.4, -0.36, -0.32]}, "why_null": ["For r²SCAN's shift, HSE06's shift, the lower density's shift and a shift in sites: the doped cell has a partly filled band or bent bands, so that the shift depends on where it's read."], "structures": {"about": "Cartesian positions in Å, both relaxed in r²SCAN. The doped one has the lowest site at the interface, and began from PET-MAD's relaxed structure. Atoms count from 1.", "cell": [[7.6995, 0.0, 0.0], [0.0, 7.6995, 0.0], [0.0, 0.0, 56.3538]], "boundary_z": 27.24, "clean": ["Si -0.001 0.001 0.698", "Si -0.001 3.850 0.698", "Si 3.849 0.000 0.698", "Si 3.849 3.850 0.699", "Si 1.924 0.000 2.054", "Si 1.924 3.850 2.054", "Si 5.774 0.000 2.054", "Si 5.774 3.850 2.054", "Si 1.924 1.925 3.415", "Si 1.924 5.775 3.416", "Si 5.774 1.925 3.415", "Si 5.774 5.775 3.416", "Si -0.001 1.925 4.776", "Si -0.001 5.775 4.776", "Si 3.849 1.925 4.776", "Si 3.849 5.775 4.776", "Si -0.001 0.000 6.136", "Si -0.001 3.850 6.136", "Si 3.849 0.000 6.137", "Si 3.849 3.850 6.136", "Si 1.924 0.000 7.497", "Si 1.924 3.850 7.497", "Si 5.774 0.001 7.497", "Si 5.774 3.850 7.497", "Si 1.924 1.925 8.858", "Si 1.924 5.775 8.857", "Si 5.774 1.926 8.857", "Si 5.774 5.775 8.857", "Si -0.001 1.925 10.218", "Si -0.001 5.775 10.218", "Si 3.849 1.925 10.218", "Si 3.849 5.775 10.218", "Si -0.001 0.000 11.578", "Si -0.001 3.850 11.578", "Si 3.849 0.000 11.578", "Si 3.849 3.850 11.578", "Si 1.924 0.000 12.939", "Si 1.924 3.850 12.939", "Si 5.774 0.000 12.939", "Si 5.774 3.850 12.939", "Si 1.924 1.925 14.299", "Si 1.924 5.775 14.299", "Si 5.774 1.925 14.299", "Si 5.774 5.775 14.299", "Si -0.001 1.925 15.660", "Si -0.001 5.774 15.660", "Si 3.849 1.925 15.660", "Si 3.849 5.775 15.660", "Si -0.001 0.000 17.020", "Si -0.001 3.850 17.020", "Si 3.849 0.000 17.020", "Si 3.849 3.850 17.020", "Si 1.924 0.000 18.381", "Si 1.924 3.850 18.381", "Si 5.774 0.000 18.381", "Si 5.774 3.850 18.381", "Si 1.925 1.925 19.741", "Si 1.924 5.775 19.741", "Si 5.774 1.925 19.741", "Si 5.774 5.775 19.741", "Si 0.000 1.924 21.102", "Si -0.001 5.774 21.102", "Si 3.850 1.924 21.102", "Si 3.849 5.774 21.101", "Si -0.001 -0.001 22.462", "Si -0.001 3.849 22.462", "Si 3.849 -0.001 22.462", "Si 3.849 3.849 22.462", "Si 1.924 -0.001 23.822", "Si 1.924 3.849 23.823", "Si 5.773 0.000 23.822", "Si 5.774 3.849 23.823", "Si 1.924 1.924 25.184", "Si 1.925 5.774 25.184", "Si 5.774 1.924 25.184", "Si 5.774 5.774 25.184", "Si -0.001 1.924 26.540", "Si 0.000 5.774 26.540", "Si 3.849 1.924 26.540", "Si 3.849 5.774 26.540", "Ge -0.002 -0.001 27.943", "Ge -0.001 3.849 27.943", "Ge 3.848 -0.001 27.943", "Ge 3.849 3.849 27.943", "Ge 1.923 0.000 29.405", "Ge 1.924 3.849 29.405", "Ge 5.773 -0.001 29.405", "Ge 5.774 3.850 29.404", "Ge 1.925 1.925 30.861", "Ge 1.925 5.774 30.861", "Ge 5.775 1.925 30.861", "Ge 5.775 5.774 30.861", "Ge 0.000 1.925 32.319", "Ge 0.000 5.775 32.319", "Ge 3.850 1.925 32.318", "Ge 3.850 5.774 32.319", "Ge -0.001 0.000 33.777", "Ge -0.001 3.850 33.777", "Ge 3.849 0.000 33.776", "Ge 3.848 3.849 33.777", "Ge 1.924 0.001 35.235", "Ge 1.924 3.850 35.235", "Ge 5.774 0.000 35.235", "Ge 5.774 3.850 35.235", "Ge 1.925 1.925 36.694", "Ge 1.924 5.775 36.692", "Ge 5.775 1.925 36.693", "Ge 5.774 5.775 36.693", "Ge 0.000 1.924 38.151", "Ge -0.001 5.775 38.151", "Ge 3.850 1.926 38.151", "Ge 3.849 5.775 38.151", "Ge 0.000 0.000 39.610", "Ge -0.001 3.850 39.609", "Ge 3.849 0.001 39.609", "Ge 3.849 3.851 39.609", "Ge 1.925 0.001 41.067", "Ge 1.924 3.851 41.067", "Ge 5.774 0.000 41.067", "Ge 5.774 3.850 41.067", "Ge 1.924 1.926 42.525", "Ge 1.924 5.775 42.525", "Ge 5.774 1.925 42.525", "Ge 5.774 5.774 42.526", "Ge -0.001 1.926 43.983", "Ge -0.001 5.775 43.983", "Ge 3.849 1.925 43.983", "Ge 3.849 5.775 43.983", "Ge 0.000 0.001 45.441", "Ge 0.000 3.850 45.441", "Ge 3.850 0.000 45.441", "Ge 3.850 3.850 45.442", "Ge 1.925 0.000 46.899", "Ge 1.925 3.849 46.899", "Ge 5.775 0.001 46.899", "Ge 5.775 3.851 46.900", "Ge 1.924 1.925 48.357", "Ge 1.924 5.774 48.357", "Ge 5.773 1.926 48.357", "Ge 5.774 5.776 48.357", "Ge -0.001 1.925 49.815", "Ge 0.000 5.775 49.816", "Ge 3.849 1.925 49.816", "Ge 3.849 5.775 49.815", "Ge 0.000 0.001 51.274", "Ge 0.000 3.850 51.273", "Ge 3.850 0.000 51.273", "Ge 3.850 3.851 51.273", "Ge 1.925 0.001 52.732", "Ge 1.925 3.850 52.731", "Ge 5.775 0.000 52.731", "Ge 5.775 3.850 52.731", "Ge 1.924 1.926 54.187", "Ge 1.924 5.775 54.187", "Ge 5.774 1.925 54.187", "Ge 5.774 5.775 54.187", "Ge -0.001 1.925 55.649", "Ge -0.001 5.775 55.649", "Ge 3.849 1.925 55.649", "Ge 3.849 5.775 55.649"], "doped": ["Si 0.019 0.026 0.636", "Si 0.019 3.875 0.636", "Si 3.869 0.026 0.636", "Si 3.869 3.875 0.636", "Si 1.944 0.022 1.989", "Si 1.944 3.872 1.990", "Si 5.794 0.022 1.989", "Si 5.794 3.872 1.990", "Si 1.944 1.946 3.349", "Si 1.945 5.796 3.349", "Si 5.794 1.946 3.349", "Si 5.794 5.796 3.349", "Si 0.020 1.943 4.707", "Si 0.020 5.793 4.707", "Si 3.869 1.943 4.707", "Si 3.869 5.793 4.707", "Si 0.020 0.017 6.065", "Si 0.020 3.867 6.065", "Si 3.869 0.017 6.065", "Si 3.869 3.867 6.065", "Si 1.944 0.014 7.423", "Si 1.944 3.864 7.423", "Si 5.795 0.014 7.423", "Si 5.795 3.864 7.423", "Si 1.944 1.938 8.781", "Si 1.944 5.787 8.781", "Si 5.795 1.938 8.781", "Si 5.795 5.787 8.781", "Si 0.020 1.935 10.140", "Si 0.020 5.784 10.140", "Si 3.870 1.935 10.138", "Si 3.870 5.784 10.139", "Si 0.020 0.009 11.497", "Si 0.020 3.858 11.499", "Si 3.870 0.009 11.495", "Si 3.870 3.858 11.497", "Si 1.946 0.006 12.854", "Si 1.946 3.854 12.856", "Si 5.793 0.006 12.854", "Si 5.793 3.855 12.856", "Si 1.946 1.928 14.215", "Si 1.947 5.780 14.212", "Si 5.793 1.928 14.215", "Si 5.792 5.780 14.212", "Si 0.020 1.925 15.571", "Si 0.020 5.777 15.566", "Si 3.869 1.924 15.576", "Si 3.869 5.777 15.574", "Si 0.020 -0.002 16.928", "Si 0.020 3.853 16.923", "Si 3.869 -0.001 16.937", "Si 3.869 3.850 16.931", "Si 1.940 -0.005 18.292", "Si 1.940 3.850 18.284", "Si 5.799 -0.005 18.292", "Si 5.799 3.850 18.284", "Si 1.934 1.925 19.640", "Si 1.940 5.767 19.651", "Si 5.805 1.925 19.640", "Si 5.798 5.766 19.651", "Si 0.019 1.916 21.017", "Si 0.019 5.769 21.019", "Si 3.869 1.924 20.973", "Si 3.869 5.775 21.002", "Si 0.019 -0.010 22.381", "Si 0.019 3.841 22.387", "Si 3.869 0.014 22.336", "Si 3.869 3.833 22.339", "Si 1.980 -0.013 23.723", "Si 1.970 3.817 23.724", "Si 5.758 -0.013 23.723", "Si 5.768 3.817 23.724", "Si 1.950 1.922 25.111", "Si 2.014 5.721 25.076", "Si 5.788 1.922 25.111", "Si 5.724 5.721 25.076", "Si 0.019 2.021 26.500", "Si 0.019 6.061 26.293", "Si 3.869 1.952 26.465", "Si 3.869 5.750 26.483", "Ge 0.019 0.082 27.989", "Ge 0.019 4.030 27.796", "Ge 3.868 0.012 27.863", "Ge 3.869 3.850 27.909", "Ge 1.970 0.057 29.378", "Ge 1.903 3.909 29.317", "Ge 5.767 0.057 29.379", "Ge 5.835 3.909 29.317", "Ge 1.952 1.995 30.813", "Ge 1.957 5.809 30.813", "Ge 5.786 1.995 30.814", "Ge 5.781 5.808 30.814", "Ge 0.019 1.976 32.261", "Ge 0.019 5.829 32.257", "Ge 3.869 2.013 32.278", "Ge 3.869 5.827 32.282", "Ge 0.019 0.049 33.725", "Ge 0.019 3.902 33.722", "Ge 3.869 0.066 33.720", "Ge 3.868 3.913 33.755", "Ge 1.945 0.060 35.182", "Ge 1.935 3.909 35.193", "Ge 5.792 0.060 35.182", "Ge 5.802 3.909 35.193", "Ge 1.941 1.979 36.645", "Ge 1.942 5.835 36.645", "Ge 5.796 1.979 36.645", "Ge 5.796 5.835 36.645", "Ge 0.019 1.978 38.105", "Ge 0.019 5.835 38.104", "Ge 3.869 1.979 38.100", "Ge 3.869 5.829 38.100", "Ge 0.019 0.055 39.564", "Ge 0.019 3.905 39.557", "Ge 3.869 0.053 39.557", "Ge 3.869 3.903 39.557", "Ge 1.946 0.051 41.018", "Ge 1.944 3.901 41.015", "Ge 5.792 0.051 41.018", "Ge 5.794 3.901 41.015", "Ge 1.944 1.975 42.473", "Ge 1.944 5.824 42.473", "Ge 5.793 1.975 42.473", "Ge 5.793 5.824 42.473", "Ge 0.019 1.971 43.930", "Ge 0.019 5.820 43.930", "Ge 3.869 1.972 43.931", "Ge 3.869 5.820 43.931", "Ge 0.019 0.045 45.387", "Ge 0.019 3.895 45.387", "Ge 3.869 0.045 45.387", "Ge 3.869 3.895 45.389", "Ge 1.944 0.041 46.845", "Ge 1.943 3.891 46.846", "Ge 5.794 0.041 46.845", "Ge 5.794 3.891 46.846", "Ge 1.944 1.965 48.303", "Ge 1.944 5.815 48.303", "Ge 5.794 1.965 48.303", "Ge 5.794 5.815 48.303", "Ge 0.019 1.961 49.760", "Ge 0.019 5.811 49.760", "Ge 3.869 1.961 49.760", "Ge 3.869 5.811 49.760", "Ge 0.019 0.035 51.217", "Ge 0.019 3.885 51.217", "Ge 3.869 0.035 51.217", "Ge 3.869 3.885 51.217", "Ge 1.944 0.032 52.674", "Ge 1.944 3.881 52.674", "Ge 5.794 0.032 52.674", "Ge 5.794 3.881 52.674", "Ge 1.944 1.955 54.129", "Ge 1.944 5.805 54.129", "Ge 5.794 1.955 54.129", "Ge 5.794 5.805 54.129", "Ge 0.019 1.952 55.589", "Ge 0.019 5.801 55.589", "Ge 3.869 1.951 55.589", "Ge 3.869 5.801 55.589", "F 0.019 7.543 25.305"]}, "run_times": ["r²SCAN relaxation in our DFT code, 37 runs (160 to 161 atoms): 106 to 627 s each on 16 vCPUs (AMD EPYC, Intel Xeon).", "search of the dopant's sites with the learned potential PET-MAD (160 atoms): 345 s on 16 vCPUs (Intel Xeon).", "r²SCAN single point in our DFT code, 17 runs (2 to 161 atoms): 4 to 434 s each on 16 vCPUs (AMD EPYC).", "r²SCAN relaxation in our DFT code, 10 runs (161 to 321 atoms): 99 to 640 s each on 32 vCPUs (AMD EPYC).", "r²SCAN single point in our DFT code, 13 runs (160 to 321 atoms): 180 to 756 s each on 32 vCPUs (AMD EPYC).", "HSE06 single point in our DFT code, 8 runs (160 to 161 atoms): 99 to 683 s each on 32 vCPUs (AMD EPYC, Intel Xeon).", "r²SCAN band edges of a bulk crystal in our DFT code, 4 runs (2 atoms): 4 to 6 s each on 16 vCPUs (AMD EPYC).", "HSE06 band edges of a bulk crystal in our DFT code, 2 runs (2 atoms): 6 to 8 s each on 16 vCPUs (AMD EPYC)."]}